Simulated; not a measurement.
{"title": "In (second layer) + Ge (top layer) → In (top layer) + Ge (second layer), on Si(001)-2×1, with its top layer of Ge", "sort": "direct exchange between the top two layers", "process": "epitaxy on Si from the vapour, or its doping, pretreatment or contamination", "equation": "In (second layer) + Ge (top layer) → In (top layer) + Ge (second layer)", "surface": "Si(001)-2×1, with its top layer of Ge: rows of dimers, eight to a cell. It is clean.", "series": [{"series": "direct exchange between the top two layers, as the dopant changes (crystal: Si; face: (001)-2×1; cover: none; top layers: with its top layer of Ge)", "what_changes": "the dopant", "here": "In"}, {"series": "direct exchange between the top two layers, as the top layers change (dopant: In; crystal: Si; face: (001)-2×1; cover: none)", "what_changes": "the top layers", "here": "with its top layer of Ge"}], "method": {"slab": "The slab has 7 atomic layers, and was built at the bulk's r²SCAN+rVV10 lattice constants. Its lowest two layers are held, as is the underside's ending of H. The top's reconstruction and cover were chosen, and weren't tested against others. For this record DFT relaxed all but the 64 held atoms of the slab's 144 (InGe₁₆Si₉₅H₃₂), in a periodic cell of 15.37 by 15.37 Å at 90° (2.36 nm²) that is 22.5 Å high.", "dft": "Plane-wave PAW DFT in our DFT code, with a cutoff of 510 eV (around which the plane waves fade out), the single k-point (0.25, 0.25), Gaussian smearing of 0.02 eV and a dipole correction. Structures were converged on r²SCAN+rVV10's own forces, to 0.03 eV/Å unless a doubt says otherwise, by our optimiser, in which a learned potential only chooses the next point. Each energy is then a single point with a search for lower electronic states, magnetic ones included. The values in HSE06-D3(BJ), rev-vdW-DF2 and RPBE are such single points on r²SCAN+rVV10's structures, and not those methods' own minima or saddles. RPBE has no dispersion term, so can put a state that dispersion binds, as it does a large adsorbed molecule, far too high.", "search": "Paths were searched with the potential PET-MAD (PET-MAD-S 1.6, learned from r²SCAN without spin), with D3(BJ) added. It relaxed 32 chains of images to 2 given ends, and found 32 paths, repeats included. 3 of the lowest paths were then tried in DFT. The record gives one that runs downhill from the gas if there is one, and otherwise the lowest, preferring those without side reactions. Each saddle has a negative curvature in DFT, and was followed down on both sides. A lower path, or another reaction altogether, may exist.", "zero_point_terms": "They are harmonic, from the vibrations of 7 atoms at and around the reacting bonds, with all the others held. Each is for r²SCAN+rVV10's own states, and needn't suit a method whose value is between others.", "warnings": "The optimiser's points go through the program's interface for dynamics, which can warn of a trajectory's energy whenever the search jumps to an unrelated structure. A real change of electronic state at a given structure shows against its single point, and is then listed as a doubt."}, "known_errors": ["This sort of step hasn't been checked against measurements. Where 17 of our saddles' energies from the gas were set against experiments, mostly for small molecules on silicon and metals, r²SCAN+rVV10 was off by 0.38 eV on average (70% of their mean size), and too low in 16. On the same structures the error was 0.30 eV (55%) in rev-vdW-DF2, 0.28 eV (51%) in RPBE.", "In 94 random steps of this kind, a second search with two to four times the tries found a path more than 0.1 eV lower, or one with no barrier, in 6, where barriers averaged 1.0 eV. Six slower ones hadn't ended, and neither search can find a mechanism that wasn't among its routes.", "On our structures, mostly of non-metals, VASP's single points repeated 133 of r²SCAN+rVV10's barriers to 0.008 eV on average (1% of their mean size), and 159 reaction energies to 0.012 eV (1%). A finer k-mesh moved such values by under 0.01 eV on average (under 1%), and by 0.17 eV at most.", "Energies are electronic ones, extrapolated to no smearing, with no zero-point, thermal or entropy terms and no spin–orbit coupling. They hold for this slab and coverage, and the slab's size wasn't varied for this case."], "reacting_bonds": {"site_and_mechanism": "the two bonded atoms swap places directly, with no adatom or vacancy to help"}, "outcome": "Three saddles were found on the path.", "values": [{"quantity": "barrier", "definition": "The energy of saddle 2 less that of the surface before the step. It's the path's largest rise from a minimum to a later saddle.", "eV": {"r²SCAN+rVV10": 0.77, "HSE06-D3(BJ)": 0.81, "rev-vdW-DF2": 0.65, "RPBE": 0.66}, "agreement": "The slab's 3 methods with dispersion span 0.16 eV, or 21% of r²SCAN+rVV10's value.", "zero_point_term_to_add_eV": {"r²SCAN+rVV10": -0.02}}, {"quantity": "reverse barrier", "definition": "The energy of saddle 2 less that of the path's end. It's the largest such rise on the way back from the path's end.", "eV": {"r²SCAN+rVV10": 1.48, "HSE06-D3(BJ)": 1.52, "rev-vdW-DF2": 1.3, "RPBE": 1.33}, "agreement": "The slab's 3 methods with dispersion span 0.22 eV, or 15% of r²SCAN+rVV10's value.", "zero_point_term_to_add_eV": {"r²SCAN+rVV10": -0.02}}, {"quantity": "reaction energy", "definition": "The energy of the path's end less that of the surface before the step. It's negative where the step releases energy. The product is the minimum in which this path ends, and may not be the lowest.", "eV": {"r²SCAN+rVV10": -0.71, "HSE06-D3(BJ)": -0.72, "rev-vdW-DF2": -0.65, "RPBE": -0.68}, "agreement": "The slab's 3 methods with dispersion agree on the sign, and span 0.07 eV, or 10% of r²SCAN+rVV10's value. RPBE, without dispersion, has the same sign as r²SCAN+rVV10.", "zero_point_term_to_add_eV": {"r²SCAN+rVV10": 0.01}}], "rate_constants": {"about": "log₁₀ of rates in s⁻¹ over one saddle at one site, by harmonic transition-state theory. Each takes its method's energies, and r²SCAN+rVV10's quantum vibrations of the atoms that the zero-point terms cover, with those under 50 cm⁻¹ raised to that. The spread is that of the methods with dispersion. It isn't the whole error, since tunnelling, other paths, anharmonic motion and the other atoms' entropy are left out. None is given where a barrier is too low for the theory, or from a molecule that the method binds by under 3kT. They haven't been checked against measurements, and aren't rates of growth or etching.", "tables": [{"of": "From the surface before the step over saddle 2.", "rates": [{"celsius": 400, "log10_per_second": {"r²SCAN+rVV10": 7.1, "HSE06-D3(BJ)": 6.8, "rev-vdW-DF2": 8.0, "RPBE": 8.0}, "spread_in_decades": 1.2}, {"celsius": 600, "log10_per_second": {"r²SCAN+rVV10": 8.4, "HSE06-D3(BJ)": 8.2, "rev-vdW-DF2": 9.1, "RPBE": 9.1}, "spread_in_decades": 0.9}, {"celsius": 800, "log10_per_second": {"r²SCAN+rVV10": 9.3, "HSE06-D3(BJ)": 9.1, "rev-vdW-DF2": 9.8, "RPBE": 9.8}, "spread_in_decades": 0.7}, {"celsius": 1000, "log10_per_second": {"r²SCAN+rVV10": 9.8, "HSE06-D3(BJ)": 9.7, "rev-vdW-DF2": 10.3, "RPBE": 10.3}, "spread_in_decades": 0.6}]}, {"of": "Backwards from the path's end over saddle 2.", "rates": [{"celsius": 400, "log10_per_second": {"r²SCAN+rVV10": 2.1, "HSE06-D3(BJ)": 1.8, "rev-vdW-DF2": 3.5, "RPBE": 3.3}, "spread_in_decades": 1.7}, {"celsius": 600, "log10_per_second": {"r²SCAN+rVV10": 4.7, "HSE06-D3(BJ)": 4.4, "rev-vdW-DF2": 5.7, "RPBE": 5.5}, "spread_in_decades": 1.3}, {"celsius": 800, "log10_per_second": {"r²SCAN+rVV10": 6.3, "HSE06-D3(BJ)": 6.1, "rev-vdW-DF2": 7.1, "RPBE": 7.0}, "spread_in_decades": 1.0}, {"celsius": 1000, "log10_per_second": {"r²SCAN+rVV10": 7.3, "HSE06-D3(BJ)": 7.2, "rev-vdW-DF2": 8.1, "RPBE": 7.9}, "spread_in_decades": 0.9}]}]}, "notes": ["Where two minima follow each other on the path, the saddle between them wasn't located. They can differ in conformation or in bonding.", "HSE06-D3(BJ)'s values are less sure, since the program warned of the path's end (gap may close)."], "states": {"about": "All of these are r²SCAN+rVV10's, unless a key names another method. An atom's number is its place in the cell, and a bonded neighbour is any atom within about 1.3 times the sum of the covalent radii, which at a saddle can be a mere contact. Energies count from the surface before the step, with any arriving gas far away. An imaginary wavenumber is from DFT's curvature along a direction that the optimiser's model gave, so its size is a lower limit. Bader's charges are left out where their basins were doubtful, and on a slab with covalent bonds between like atoms, where their signs can mislead. Löwdin's are on another scale, and are too positive by the electrons that their orbitals miss, as their mean shows. Atoms' moments are Hirshfeld's. A slab's gap and edges are those of the whole thin slab at its k-points, surface states and underside included, so they aren't the material's own. Those points omit Γ, so they can overstate even the slab's gap, and serve only to compare states. The dipole is the whole cell's, and is positive where its positive end is on top.", "in_order": [{"state": "the surface before the step", "is": "a minimum", "energy_eV": 0.0, "bonded_neighbours_Å": {"In23": "Si38 2.56, Si39 2.79, Ge11 2.65, Ge7 2.65", "Ge11": "Si27 2.43, Si39 2.90, Ge12 2.50, In23 2.65"}, "loewdin_charges_e": {"In23": 0.1, "Ge11": 0.12, "mean of all atoms": 0.04}, "moments_muB": {"cell": 1.0, "Ge11": 0.22}, "gap_eV": {"r²SCAN+rVV10": 0.32, "HSE06-D3(BJ)": 0.57}, "band_edges_from_the_vacuum_eV": {"r²SCAN+rVV10": {"highest_filled": -5.13, "lowest_empty": -4.81}, "HSE06-D3(BJ)": {"highest_filled": -5.24, "lowest_empty": -4.66}}, "dipole_e_Å": -0.08}, {"state": "the path's start", "is": "a minimum", "energy_eV": 0.0}, {"state": "saddle 1", "is": "a saddle", "energy_eV": 0.14, "imaginary_wavenumber_per_cm": 219, "bonded_neighbours_Å": {"In23": "Si38 2.57, Si39 2.96, Ge11 2.58, Ge7 2.62", "Ge11": "Si27 2.41, Si39 2.74, Ge12 2.45, In23 2.58"}, "loewdin_charges_e": {"In23": 0.12, "Ge11": 0.02, "mean of all atoms": 0.04}, "moments_muB": {"cell": 1.0, "Ge12": 0.23}, "gap_eV": {"r²SCAN+rVV10": 0.17, "HSE06-D3(BJ)": 0.43}, "dipole_e_Å": -0.07}, {"state": "intermediate 1", "is": "a minimum", "energy_eV": 0.05}, {"state": "saddle 2", "is": "a saddle", "energy_eV": 0.77, "imaginary_wavenumber_per_cm": 78, "bonded_neighbours_Å": {"In23": "Ge11 2.52, Ge7 2.58, Si38 3.12", "Ge11": "Si27 2.44, Si39 2.49, Si38 2.77, In23 2.52, Ge12 2.95"}, "loewdin_charges_e": {"In23": 0.33, "Ge11": -0.12, "mean of all atoms": 0.04}, "moments_muB": {"cell": 1.0, "Ge12": 0.24, "Ge8": 0.2}, "gap_eV": {"r²SCAN+rVV10": 0.38, "HSE06-D3(BJ)": 0.57}, "dipole_e_Å": 0.04, "other_bonds_since_the_reactants": "Ge11–Si38 formed, and In23–Si38 and In23–Si39 parted"}, {"state": "intermediate 2", "is": "a minimum", "energy_eV": 0.54, "other_bonds_since_the_reactants": "Ge11–Si38 formed, and Ge11–Ge12, In23–Si38 and In23–Si39 parted"}, {"state": "saddle 3", "is": "a saddle", "energy_eV": 0.57, "imaginary_wavenumber_per_cm": 44, "bonded_neighbours_Å": {"In23": "Ge11 2.55, Ge7 2.55, Ge8 3.21", "Ge11": "Si38 2.46, Si39 2.48, Si27 2.50, In23 2.55"}, "loewdin_charges_e": {"In23": 0.37, "Ge11": -0.14, "mean of all atoms": 0.04}, "moments_muB": {"cell": 1.0, "Ge12": 0.29, "Ge8": 0.25}, "gap_eV": {"r²SCAN+rVV10": 0.31, "HSE06-D3(BJ)": 0.48}, "dipole_e_Å": 0.08, "other_bonds_since_the_reactants": "Ge11–Si38 formed, and Ge11–Ge12, In23–Si38 and In23–Si39 parted"}, {"state": "intermediate 3", "is": "a minimum", "energy_eV": 0.51, "other_bonds_since_the_reactants": "Ge11–Si38 and Ge12–In23 formed, and Ge11–Ge12, In23–Si38 and In23–Si39 parted"}, {"state": "the path's end", "is": "a minimum", "energy_eV": -0.71, "bonded_neighbours_Å": {"In23": "Si27 2.64, Ge12 2.66, Ge11 2.69", "Ge11": "Si38 2.39, Si39 2.41, Ge7 2.52, In23 2.69"}, "loewdin_charges_e": {"In23": 0.29, "Ge11": -0.08, "mean of all atoms": 0.04}, "moments_muB": {"cell": 1.0, "Ge11": 0.17, "Si27": 0.14, "In23": 0.12}, "gap_eV": {"r²SCAN+rVV10": 0.3, "HSE06-D3(BJ)": 0.57}, "dipole_e_Å": -0.04, "other_bonds_since_the_reactants": "Ge7–Ge11, Ge11–Si38, Ge12–In23 and In23–Si27 formed, and Ge7–In23, Ge11–Ge12, Ge11–Si27, In23–Si38 and In23–Si39 parted"}]}, "structures": {"about": "Positions in Å of the reacting groups and the atoms that hold them, with the vacuum along +z. The slab is periodic in its plane, so two bonded atoms may be printed a cell apart. The minima and saddles are r²SCAN+rVV10's.", "the path's start": "Ge7 8.42 3.43 15.76; Ge8 10.64 3.85 14.67; Ge11 8.81 7.56 14.60; Ge12 11.16 7.73 15.43; In23 7.53 5.29 14.11; Si27 7.82 9.60 13.75; Si38 5.64 5.73 12.45; Si39 9.67 5.90 12.41", "saddle 1": "Ge7 8.40 3.31 15.76; Ge8 10.60 3.81 14.66; Ge11 8.65 7.46 14.51; Ge12 11.00 7.70 15.17; In23 7.40 5.21 14.26; Si27 7.84 9.59 13.72; Si38 5.64 5.71 12.46; Si39 9.64 5.93 12.46", "saddle 2": "Ge7 8.60 2.81 15.93; Ge8 10.68 3.76 14.75; Ge11 7.92 7.04 13.88; Ge12 10.53 7.65 15.10; In23 7.36 4.91 15.09; Si27 7.73 9.47 13.61; Si38 5.82 5.84 12.55; Si39 9.62 5.91 12.45", "saddle 3": "Ge7 8.82 2.72 16.09; Ge8 10.83 3.71 14.79; Ge11 7.64 6.83 13.68; Ge12 10.64 7.62 15.15; In23 7.99 5.06 15.49; Si27 7.73 9.32 13.64; Si38 5.72 5.89 12.46; Si39 9.58 5.89 12.45", "the path's end": "Ge7 8.24 3.78 15.49; Ge8 10.60 3.86 14.62; Ge11 7.72 5.58 13.80; Ge12 11.46 7.68 15.53; In23 8.86 7.72 14.98; Si27 7.74 9.78 13.77; Si38 5.72 5.76 12.50; Si39 9.62 5.78 12.33"}, "run_times": ["r²SCAN+rVV10 relaxation in our DFT code, with the learned potential PET-MAD choosing the steps, 5 runs (144 atoms): 226 to 615 s each on 16 vCPUs (AMD EPYC, Intel Xeon).", "r²SCAN+rVV10 single point in our DFT code, with a search for lower electronic states, 13 runs (144 atoms): 147 to 405 s each on 16 vCPUs (AMD EPYC).", "search for the step's paths with the learned potential PET-MAD and D3(BJ) (144 atoms): 4,731 s on 16 vCPUs (AMD EPYC).", "r²SCAN+rVV10 search for saddles and their ends in our DFT code, with the learned potential PET-MAD choosing the steps (144 atoms): 18,670 s on 16 vCPUs (AMD EPYC).", "rev-vdW-DF2 single point in our DFT code, with a search for lower electronic states (144 atoms): 129 s on 16 vCPUs (AMD EPYC).", "RPBE single point in our DFT code, with a search for lower electronic states (144 atoms): 110 s on 16 vCPUs (AMD EPYC).", "HSE06-D3(BJ) single point in our DFT code, with a search for lower electronic states (144 atoms): 23 s on one H200.", "rev-vdW-DF2 single points on 4 structures in our DFT code, with a search for lower electronic states (144 atoms): 888 s on 16 vCPUs (Intel Xeon).", "RPBE single points on 4 structures in our DFT code, with a search for lower electronic states (144 atoms): 707 s on 16 vCPUs (AMD EPYC).", "HSE06-D3(BJ) single points on 4 structures in our DFT code, with a search for lower electronic states (144 atoms): 103 s on one H200.", "r²SCAN+rVV10 force constants by finite differences in our DFT code, 5 runs (144 atoms): 1,279 to 1,463 s each on 16 vCPUs (AMD EPYC)."]}